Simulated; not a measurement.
{"formula": "YAu2(SO4)4", "space_group": "C2/m", "property": "dielectric response", "method": {"name": "r²SCAN finite displacements for the vibrations and the Born charges, by forces and Berry phases, and HSE06 perturbation theory for the electronic permittivity, at 0 K, in its magnetic order", "program": "dft", "known_error": "In our tests of this method on magnetic insulators in which HSE06 gave a value, most of them with a U, the electronic permittivity was typically 5% from the measured one (12 crystals, whose mean errors reached 10%), and the static one typically 7% (15, many measured at room temperature, whose mean errors reached 21%), but no tested crystal had a moment on a 4d or 5d metal."}, "notes": ["Perturbation theory here doesn't take r²SCAN with spin, so the electronic permittivity is HSE06's, on the same structure.", "The indices and the reflectance, at normal incidence, hold well below the gap and above the vibrations, and the polarisability is by Clausius and Mossotti's relation. A single permittivity is a mean over directions, and the single index and the reflectance follow from the mean electronic permittivity. The principal indices are listed lowest first, and the birefringence is their spread.", "Tensors have x along a and y in the plane of a and b, and a Born tensor is that of the atom at its site's listed position, with a row for each direction of the field. An element's sites are numbered in the structure's order.", "The listed frequencies are harmonic, at Γ and transverse, with each degenerate set given once. Stability away from Γ wasn't calculated.", "The values leave out spin–orbit coupling.", "The remaining notes are on the crystal's structure and ground state.", "r²SCAN can choose the wrong magnetic order, or give one to a crystal that really has none."], "caution": "Some of these results are doubtful; see the notes after them.", "values": {"static_permittivity": 7.67, "electronic_permittivity": 3.04, "ionic_permittivity": 4.64, "refractive_index": 1.74, "principal_refractive_indices": [1.57, 1.775, 1.869], "birefringence": 0.299, "reflectance_below_the_gap": 0.073, "electronic_polarisability_Å3_per_formula_unit": 30.8, "static_permittivity_tensor": [[5.76, 0, 1.04], [0, 9.07, 0], [1.04, 0, 8.19]], "electronic_permittivity_tensor": [[2.54, 0, 0.22], [0, 3.49, 0], [0.22, 0, 3.07]], "born_charges_e": [{"site": "Y", "mean": 5.13, "tensor": [[4.52, 0, 0.87], [0, 5.01, 0], [-0.74, 0, 5.86]]}, {"site": "Au1", "mean": 1.99, "tensor": [[1.57, 0, 0.71], [0, 3.09, 0], [0.99, 0, 1.32]]}, {"site": "Au2", "mean": 2.21, "tensor": [[0.84, 0, 0.09], [0, 3.31, 0], [-0.08, 0, 2.47]]}, {"site": "S", "mean": 3.93, "tensor": [[3.13, 0.71, 0.3], [-1.77, 4.64, 0.6], [0.94, -0.14, 4.01]]}, {"site": "O1", "mean": -1.35, "tensor": [[-0.98, 0.3, -0.27], [1.19, -1.9, 0.91], [-0.74, 0.81, -1.17]]}, {"site": "O2", "mean": -1.74, "tensor": [[-1.28, -0.59, 0.45], [-0.34, -1.87, 0.76], [0.54, 0.94, -2.07]]}, {"site": "O3", "mean": -1.42, "tensor": [[-0.79, -0.26, -0.15], [0.35, -1.98, -1.3], [0.05, -0.66, -1.47]]}, {"site": "O4", "mean": -1.76, "tensor": [[-1.82, -0.95, -0.75], [-0.52, -1.74, -0.63], [-0.84, -0.73, -1.7]]}], "infrared_active_frequencies_cm-1": [79, 86, 87, 97, 106, 112, 143, 157, 172, 184, 191, 198, 215, 242, 272, 301, 315, 331, 422, 438, 538, 558, 572, 585, 588, 591, 688, 689, 899, 910, 1007, 1019, 1097, 1129, 1223, 1225], "permittivity_that_each_adds": [0.0, 0.03, 0.01, 0.02, 0.07, 0.12, 0.57, 0.57, 1.23, 0.06, 0.22, 0.27, 0.07, 0.04, 0.01, 0.14, 0.36, 0.0, 0.0, 0.0, 0.02, 0.01, 0.02, 0.01, 0.02, 0.04, 0.02, 0.0, 0.19, 0.07, 0.1, 0.01, 0.01, 0.18, 0.05, 0.08], "other_optical_frequencies_cm-1": [101, 104, 106, 144, 181, 187, 187, 202, 223, 283, 308, 322, 412, 448, 503, 546, 559, 576, 577, 595, 653, 658, 946, 959, 1018, 1075, 1120, 1201, 1202, 1236], "highest_polar_longitudinal_frequency_cm-1": 1285}, "structure": {"cell": {"a": 8.845, "b": 8.86, "c": 8.578, "beta": 108.41}, "sites": [["Y", "2a", 0, 0, 0], ["Au", "2c", 0, 0, 0.5], ["Au", "2d", 0, 0.5, 0.5], ["S", "8j", 0.1724, 0.2509, 0.7435], ["O", "8j", 0.0238, 0.3496, 0.6801], ["O", "8j", 0.1409, 0.1581, 0.8699], ["O", "8j", 0.1873, 0.1582, 0.605], ["O", "8j", 0.1863, 0.1548, 0.1968]], "relaxed_in": "r²SCAN", "starting_structure": "a guess, made by putting other elements into another crystal's structure, and relaxing or resizing it with learned potentials"}, "ground_state": {"method": "r²SCAN", "program": "dft", "energy_above_hull_meV_per_atom": 16, "magnetic_order": "ferromagnetic", "kind_of_order_is_decided_in_this_method": false}, "notes_on_the_results": {"notes": ["Of the 4.64 that the ions add to the mean permittivity, 1.23 comes from the vibration at 172 cm⁻¹ (kinetic energy 68% Y and 26% O), 0.57 from that at 143 cm⁻¹ (63% Y, 18% Au and 16% O) and 0.57 from that at 157 cm⁻¹ (69% O and 24% Y). The lowest vibration that adds 0.1 or more is at 112 cm⁻¹ (53% Y, 24% O and 22% Au), and adds 0.12. The polar vibrations' mean frequency, weighted by what each adds and taken over inverse squares, is 186 cm⁻¹. That leaves out those under 106 cm⁻¹, which together add only 0.07.", "The lowest optical vibration's kinetic energy is 90% Au, and the highest one's 61% O and 39% S.", "Where the gap without exact exchange is narrow or closed, as it is here, HSE06's electronic permittivity can be far off.", "The structure's symmetry forbids piezoelectricity.", "For comparison, the crystal was relaxed again and calculated wholly in PBEsol, with a U of 2.5 eV on Au. Its volume there is 1.0% larger. Its gap on the k-mesh is then 0.73 eV. That gives a mean electronic permittivity of 3.53 and a static one of 8.68, with the lowest vibration at 76 cm⁻¹. That relaxation, and any run in PBEsol with phonons or Berry phases, count in this record's times, but not in its values.", "The remaining notes are on the crystal's structure and ground state.", "The magnetic order is undecided, since the lowest states are too close to rank with confidence.", "The gap depends on the order: in r²SCAN and on the same k-points, another state, with opposed spins and no net moment, has a gap that is 0.08 eV wider.", "Without a U, the gap in r²SCAN of a compound with moments on an open d shell can be several times too narrow."]}, "run_times": {"this_property": ["r²SCAN finite-difference Γ-point phonons with their ground state (23 atoms, 75 k-points, spin-polarised): 11 min on 16 vCPUs (AMD EPYC).", "r²SCAN single point with Berry-phase polarisation, 37 runs (23 atoms, 180 k-points, spin-polarised): 18 to 65 s each on 16 vCPUs, summing to 28 min.", "HSE06 single point (23 atoms, 30 k-points, spin-polarised): 45 s on 16 vCPUs (AMD EPYC).", "HSE06 DFPT permittivity and Born charges with their ground state (23 atoms, 30 k-points, further k-points of its own for the field's response, spin-polarised): 6.8 min on 32 vCPUs (AMD EPYC).", "PBEsol+U single point, 4 runs (23 atoms, spin-polarised): from 9 s (18 k-points, light settings) to 22 s (32 k-points) on 4 vCPUs (AMD EPYC), summing to 57 s.", "PBEsol+U single point, 2 runs (23 atoms, spin-polarised): 18 s (147 k-points) and 19 s (144 k-points) on 16 vCPUs (AMD EPYC).", "PBEsol+U search for the lowest filling of the orbitals, 2 runs (23 atoms, 9 k-points, spin-polarised, light settings): 7 to 9 s each on 4 vCPUs (AMD EPYC).", "PBEsol+U relaxation (23 atoms, 64 k-points, spin-polarised, 10 steps): 29 s on 16 vCPUs (AMD EPYC).", "PBEsol+U single point with band energies, 3 runs (23 atoms, 147 k-points, spin-polarised): from 17 s (bands at 27 k-points) to 41 s (bands at 130 k-points) on 16 vCPUs, summing to 85 s.", "PBEsol+U DFPT Γ-point phonons, permittivity and Born charges with their ground state (23 atoms, 75 k-points, further k-points of its own for the field's response, spin-polarised): 3.1 min on 16 vCPUs (AMD EPYC).", "Together these used 16 vCPU-hours."]}}